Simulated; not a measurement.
{"formula": "Sr6CdHf(BO3)6", "space_group": "R-3", "property": "spin–orbit splittings at the band edges", "method": {"name": "r²SCAN with spin–orbit coupling", "program": "dft", "known_error": "In our tests on 11 semiconductors with no atom heavier than tellurium, r²SCAN's split-off energies were typically 5% under the measured ones (in Carrier and Wei, arXiv:cond-mat/0403409), while its gaps are usually too narrow, and its spin splittings have had only one test against measurement (Sakano et al., arXiv:1205.3005)."}, "notes": ["The bands, and so the gap, were made self-consistent with spin–orbit coupling, with no atom moved.", "The crystal has an inversion, which with time reversal keeps every level twofold, so no band's spins are split.", "Coordinates of k are in the reciprocal axes of the conventional cell.", "The remaining notes are on the crystal's structure and ground state.", "The gap in r²SCAN is typically 20 to 30% too narrow, by our tests."], "values": {"r²SCAN_gap_without_the_coupling_eV": 4.88, "r²SCAN_gap_with_the_coupling_eV": 4.88, "valence_top_at": "zone-boundary point k = (0, 1, 0.5)", "conduction_bottom_at": "Γ", "valence_spin_splitting_meV": 0, "valence_spin_splitting_coefficient_α_eV_Å": 0, "conduction_spin_splitting_meV": 0, "conduction_spin_splitting_coefficient_α_eV_Å": 0}, "structure": {"cell": {"a": 12.229, "c": 9.318}, "sites": [["Sr", "18f", 0.0343, 0.467, 0.3125], ["Cd", "3a", 0, 0, 0], ["Hf", "3b", 0, 0, 0.5], ["B", "18f", 0.0599, 0.1947, 0.2364], ["O", "18f", 0.0092, 0.265, 0.1883], ["O", "18f", 0.031, 0.8666, 0.1533], ["O", "18f", 0.0443, 0.1591, 0.3817]], "relaxed_in": "r²SCAN", "starting_structure": "a calculated one from the Materials Cloud three-dimensional crystals database, as copied in the data set Massive Atomic Diversity"}, "ground_state": {"method": "r²SCAN", "program": "dft", "energy_above_hull_meV_per_atom": 0, "magnetic_order": "none"}, "notes_on_the_results": {"notes": ["Without the coupling, neither edge is a threefold level that lies clear of the other bands, so no split-off energy is given."]}, "run_times": {"this_property": ["r²SCAN+SOC single point with band energies (32 atoms, 3×3×3 k-mesh, with a search for the band edges over many further k-points): 18 s on 16 vCPUs (AMD EPYC)."]}}